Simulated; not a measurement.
{"formula": "KTaI3Cl3", "space_group": "R3m", "property": "Bader charges", "method": {"name": "r²SCAN+rVV10, with Bader's analysis of the density", "program": "our DFT code", "known_error": "In our tests on over 100 crystals, our DFT code's and VASP's mean charges of an element differed by 0.01 e in the median, and by about 0.3 e at most, in perchlorates, where our DFT code's match a calculation with all the electrons."}, "notes": ["A Bader charge is not an oxidation state: in a salt it's usually smaller, and in an alloy it also counts how the atoms share the space.", "Our own script averages the atoms' charges, and gives any maximum of the density on a bond between two like atoms of a non-metal or metalloid to those atoms.", "The values leave out spin–orbit coupling.", "The remaining notes are on the crystal's structure and ground state.", "The gap of a halide in r²SCAN+rVV10 is typically 25 to 35% too narrow, by our tests.", "With spin–orbit coupling a gap in r²SCAN+rVV10 is usually too narrow, so it needn't be nearer the real one than the gap without."], "caution": "The crystal's structure or ground state is in some doubt; see the notes after the results.", "structure": {"cell": {"a": 7.801, "c": 17.716}, "sites": [["K", "3a", 0, 0, 0], ["Ta", "3a", 0, 0, 0.2357], ["I", "9b", 0.1652, 0.8348, 0.3261], ["Cl", "9b", 0.1902, 0.8098, 0.8264]], "relaxed_in": "r²SCAN+rVV10", "starting_structure": "a calculated one, made by putting other elements into a structure from the Materials Project or the Crystallography Open Database and relaxing it with the learned potential PET-OMat"}, "values": {"mean_charges_e": {"K": 0.9, "Ta": 2.3, "I": -0.46, "Cl": -0.6}, "mean_basin_volumes_Å3": {"K": 24.6, "Ta": 12.3, "I": 48.1, "Cl": 33.4}}, "ground_state": {"method": "r²SCAN+rVV10", "program": "our DFT code", "energy_above_hull_meV_per_atom": 68, "magnetic_order": "none"}, "notes_on_the_results": {"notes": ["The basins leave out 10% of the cell, where the density is under 0.001 electrons per bohr³.", "The remaining notes are on the crystal's structure and ground state.", "The crystal's relaxation moved far from the starting structure."]}, "run_times": {"this_property": ["Our DFT code, r²SCAN+rVV10 single point with Bader charges (8 atoms, 5×5×5 k-mesh): 30 s on 4 vCPUs (Intel Xeon)."]}}